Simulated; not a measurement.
{"formula": "Ca3Cu2Zn9", "space_group": "Immm", "property": "plasma frequency and Fermi velocity", "method": {"name": "r²SCAN", "program": "The DFT code and BoltzTraP2 26.3.1", "known_error": "In our tests on 28 metals, its plasma frequencies missed the measured ones by 13% in the median and were mostly too high, most of all in the magnets Fe and FeSn, at 1.7 and 2.6 times the measured."}, "notes": ["BoltzTraP2 interpolated the bands from 2493 irreducible k-points. The sums over the Fermi surface are at 300 K, without spin–orbit coupling. The plasma frequency is Drude's, unscreened. All electrons are taken to have one mean free path λ, which isn't calculated. Correlations that make electrons heavier are left out."], "values": {"plasma_frequency_eV": 4.81, "rms_fermi_velocity_1e5_m_per_s": 6.56, "resistivity_times_mean_free_path_1e-16_ohm_m2": 15.0, "lowest_plasma_frequency_eV": 4.36, "highest_plasma_frequency_eV": 5.35, "resistivity_times_mean_free_path_along_best_axis_1e-16_ohm_m2": 12.4, "resistivity_times_mean_free_path_along_worst_axis_1e-16_ohm_m2": 18.4}, "structure": {"cell": {"a": 4.288, "b": 9.095, "c": 12.673}, "sites": [["Ca", "2a", 0, 0, 0], ["Ca", "4i", 0, 0, 0.3043], ["Cu", "4h", 0, 0.2019, 0.5], ["Zn", "2d", 0.5, 0, 0.5], ["Zn", "8l", 0, 0.2828, 0.121], ["Zn", "8l", 0, 0.3533, 0.3334]], "relaxed_in": "r²SCAN", "starting_structure": "a calculated one from the Alexandria database"}, "ground_state": {"method": "r²SCAN", "program": "dft", "energy_above_hull_meV_per_atom": 27, "magnetic_order": "none"}, "notes_on_the_results": {"notes": ["The plasma frequency is 5.35 eV along a, 4.68 along c and 4.36 along b, with a root mean square of 4.81. On their own k-mesh, these sums have 0.36 states per eV and atom at the Fermi level.", "The resistivity times λ is 12.4 × 10⁻¹⁶ Ω m² along a, 15.4 along c and 18.4 along b, with a harmonic mean of 15.0."]}, "run_times": {"this_property": ["r²SCAN single point with band energies, 10 runs (14 atoms, 189 k-points): from 11 s (bands at 60 k-points) to 55 s (bands at 1,247 k-points) on 16 vCPUs (AMD EPYC), summing to 5.9 min.", "BoltzTraP2, band interpolation and Boltzmann transport, 5 runs (14 atoms, 9 bands): from 4 s (60 irreducible k-points) to 41 s (2,493 irreducible k-points) on 4 vCPUs (AMD EPYC), summing to 70 s.", "Together these used 99 vCPU-minutes."]}}